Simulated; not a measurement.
{"property": "formation energy and charge levels of a defect in a 2D semiconductor or insulator", "host": "monolayer WSe₂ (2H)", "formula": "WSe2", "defect": "Bi on a site of Se", "symbol": "Bi_Se", "series": ["Atoms on a site of Se, in monolayer WSe₂, with what is put in changing", "Monolayers with Bi on the site of an anion, with the host changing"], "method": "Plane-wave PAW DFT in our DFT code, on a free-standing monolayer that repeats only in its plane, with no symmetry and no vibrations. r²SCAN+rVV10 made 61 rough relaxations in a cell of 48 sites at one k-point, from different sites, remade bonds, random moves and net spins, and from the lowest neutral shapes among 120 relaxations in the learned potential PET-MAD and in another. r²SCAN+rVV10 relaxed the lowest few at each charge in the main cell of 108 sites at Γ, and HSE06, which has no dispersion here, relaxed the lowest few of those, and each charge's shape at the next. r²SCAN+rVV10 also tried HSE06's lowest. rev-vdW-DF2 relaxed only r²SCAN+rVV10's lowest, or failing that HSE06's. Each of these three functionals has its own lattice, which is held. Forces were brought under 0.025 eV/Å. The charges from −2 to +2 were tried. The screened hybrid is a single point on HSE06's structure. It is r²SCAN with a share of exact exchange that follows the sheet's calculated screening, from 6% at short range to 100% at long range. Spin–orbit coupling is only in the values that name it, which are single points with any moment along the normal. Each listed charge's lowest state in the main cell was tested by our DFT code's search for lower electronic states. A charged cell is corrected to a lone defect by our own form of the dielectric-slab correction (after Komsa and others, Phys. Rev. X 4, 031044), with r²SCAN+rVV10's static polarisabilities and the far atoms' potentials.", "lab_check_and_known_error": "This kind missed its lab check for levels, sites and ionisation energies, and passed it for the type of doping. The levels were measured by tunnelling in Mo and W dichalcogenides on substrates, while these sheets are free, and are themselves uncertain by 0.1 to 0.35 eV. With spin–orbit shifts added, HSE06's one-electron levels missed 21 measured depths by 0.30 eV on average (14% of the gap, against a mark of 10%), mostly by being shallower, and ordered 87% of clearly different pairs rightly. Its charge transition levels missed 12 by 0.29 eV (15%), the screened hybrid's by 0.27 (14%), and both ordered only 55% rightly. HSE06 had the measured type of doping in 24 of 26 cases, and the site, shape or spin in 10 of 14, some of them measured on thicker crystals, and two hosts' ionisation energies missed by 3% on average. Before doubtful measurements were set aside those were 25 of 29, 10 of 15 and, for three hosts, 6%. No formation energy was checked against a measurement. In r²SCAN+rVV10, and mostly in Mo and W dichalcogenides, a cell about twice as large moved formation energies and levels by 0.02 eV on average (under 1% of the mean energy or gap), though a shallow carrier's can move by 0.2. In that functional VASP repeated 49 formation energies to 0.02 eV on average (0.7% of their mean size), and 99 levels to under 0.01 eV (0.3% of the gap). In 59 cases from across this kind, a search with three times the starts found an HSE06 state that was over 0.1 eV lower (4% of a typical gap) at 10 of 195 charges, by up to 0.85 eV, though at none in a Mo or W dichalcogenide.", "definitions": "A defect counts as named while its guests stay near their sites and no other atom leaves its own by most of a bond. Other defects of the same atoms, such as swaps, weren't searched in full. Charge transition levels are thermodynamic, between the lowest shapes and spins found at each charge, and include the weakly screened energy of charging a sheet in vacuum. Of the band gaps, only the screened hybrid's and G₀W₀'s have that energy too, so a level just beyond another method's edge (a negative depth) can be inside a free sheet's gap. The screened hybrid's depths can be a few tenths of an eV too large, as its gap is mostly wider than G₀W₀'s and lacks spin–orbit coupling. A substrate or a dielectric would narrow the gap, and make donors and acceptors shallower. A carrier spreads over the cell if its mean weight on the outer half of the atoms is over 60% of that on all. A charge that is only such a carrier isn't counted, and a method that doesn't hold a charge has no value for its levels. A defect that is positive at mid-gap acts as a donor, and one that is negative as an acceptor, while a neutral one may still be a deep trap. There two charges are given where a level lies within 0.1 eV, and a neutral defect's spread carrier counts as given up. The screening length is 2π times the in-plane polarisability. One-electron levels are Kohn–Sham eigenvalues above that method's valence band, aligned by the far atoms with no charge correction. They're among the ten bands on either side of the last filled one, less those that spread over the cell. Without spin or spin–orbit coupling each holds two electrons. HSE06's solid reservoirs have r²SCAN+rVV10's cells, which are scaled to its own minimum unless they hold layers, chains or molecules. In a limit that is rich in one of the host's elements, the monolayer sets the other's, and no further compound is considered. A method in which the monolayer is unstable against its elements has no such limits. Heights count from the bent sheet, and nearest atoms are in Å from the defect's middle, with z along the normal. Moments are Hirshfeld's. A small v is a vacancy.", "notes": ["Bi_Se(+1) has another spin within 0.05 eV in HSE06, so its spin is undecided.", "Bi_Se(+1) ended with other moments in r²SCAN+rVV10 with spin–orbit coupling than it started with.", "At the charge +2, HSE06 didn't hold a further hole at the defect.", "At the charge -2, r²SCAN+rVV10 didn't hold a further electron at the defect."], "host_values": {"lattice_constants_Å": {"HSE06": [3.287], "r²SCAN+rVV10": [3.299], "rev-vdW-DF2": [3.304]}, "bonds_in_HSE06_Å": {"W–Se": [2.52]}, "band_gap_eV": {"HSE06": 2.08, "screened hybrid": 2.58, "r²SCAN+rVV10": 1.7, "rev-vdW-DF2": 1.6, "r²SCAN+rVV10 with spin–orbit coupling": 1.41, "G₀W₀ from r²SCAN, on HSE06's structure": 2.35}, "valence_band_from_the_vacuum_eV": {"HSE06": -5.47, "screened hybrid": -5.77, "r²SCAN+rVV10": -5.34, "rev-vdW-DF2": -5.31, "r²SCAN+rVV10 with spin–orbit coupling": -5.09}, "static_screening_length_in_r²SCAN+rVV10_Å": 44.1, "formation_energy_eV_per_formula_unit": {"HSE06": -1.94, "r²SCAN+rVV10": -1.62, "rev-vdW-DF2": -1.48}}, "formation_energy_when_neutral_eV": {"from solid Bi (R-3m) and solid Se (P3_121)": {"HSE06": 2.67, "r²SCAN+rVV10": 2.61, "rev-vdW-DF2": 2.44}, "on the two limits": "They are lower bounds, since a guest's own compounds with the host's elements may form first, which can raise them by several eV.", "W-rich, with Bi from solid Bi (R-3m)": {"HSE06": 1.7, "r²SCAN+rVV10": 1.79, "rev-vdW-DF2": 1.7}, "Se-rich, with Bi from solid Bi (R-3m)": {"HSE06": 2.67, "r²SCAN+rVV10": 2.61, "rev-vdW-DF2": 2.44}}, "charge_with_the_Fermi_level_at_mid_gap": {"HSE06": "-1", "screened hybrid": "-1", "r²SCAN+rVV10": "-1", "rev-vdW-DF2": "-1"}, "charges_stable_within_the_gap": {"HSE06": [0, -1], "screened hybrid": [1, 0, -1]}, "charge_transition_levels": [{"transition": "(+1/0)", "from_the_vacuum_eV": {"HSE06": -5.56, "screened hybrid": -5.56, "r²SCAN+rVV10": -5.54, "rev-vdW-DF2": -5.54, "r²SCAN+rVV10 with spin–orbit coupling": -5.34}, "above_the_valence_band_eV": {"HSE06": -0.09, "screened hybrid": 0.21, "r²SCAN+rVV10": -0.19, "rev-vdW-DF2": -0.22, "r²SCAN+rVV10 with spin–orbit coupling": -0.25}, "below_the_conduction_band_eV": {"HSE06": 2.16, "screened hybrid": 2.37, "r²SCAN+rVV10": 1.89, "rev-vdW-DF2": 1.82, "r²SCAN+rVV10 with spin–orbit coupling": 1.66}}, {"transition": "(0/-1)", "from_the_vacuum_eV": {"HSE06": -4.68, "screened hybrid": -4.68, "r²SCAN+rVV10": -4.68, "rev-vdW-DF2": -4.7, "r²SCAN+rVV10 with spin–orbit coupling": -4.56}, "above_the_valence_band_eV": {"HSE06": 0.79, "screened hybrid": 1.09, "r²SCAN+rVV10": 0.66, "rev-vdW-DF2": 0.62, "r²SCAN+rVV10 with spin–orbit coupling": 0.53}, "below_the_conduction_band_eV": {"HSE06": 1.28, "screened hybrid": 1.49, "r²SCAN+rVV10": 1.04, "rev-vdW-DF2": 0.98, "r²SCAN+rVV10 with spin–orbit coupling": 0.88}}], "agreement_of_the_methods": "HSE06, r²SCAN+rVV10 and rev-vdW-DF2 agree on the sign of the formation energy from the elements, and span 0.23 eV, or 9% of the largest. HSE06, screened hybrid, r²SCAN+rVV10 and rev-vdW-DF2 agree on its charge at mid-gap. From the vacuum, the 4 functionals' (+1/0) levels span 0.02 eV, or 1% of HSE06's gap. From the vacuum, the 4 functionals' (0/-1) levels span 0.02 eV, or 1% of HSE06's gap.", "states": [{"charge": 1, "method": "HSE06", "net_spin_μB": 2, "structure": "One Bi lies 0.56 Å outwards from a site of Se, with 3 W at 2.90 Å.", "largest_moments_μB": ["Bi 0.42", "W 0.24", "W 0.24", "W 0.24", "W 0.06", "W 0.06", "W 0.06"], "Bader_charges_e": ["Bi +0.34"], "one_electron_levels_in_the_gap_eV": {"HSE06": ["0.47 (×2): down, empty, 51% on W, 29% on Se, 20% on Bi"], "r²SCAN+rVV10 with spin–orbit coupling": ["0.11 (×2): empty"]}, "charge_correction_eV": 0.76, "nearest_atoms": ["Bi 0.00 0.00 2.21", "W 0.00 -1.85 -0.02", "W -1.61 0.93 -0.02", "W 1.61 0.93 -0.02", "Se -1.64 2.84 1.65", "Se 1.64 -2.84 1.65", "Se 3.28 0.00 1.65", "Se 1.64 2.84 1.65", "Se -3.28 0.00 1.65", "Se -1.64 -2.84 1.65", "Se 0.00 0.00 -1.71"], "next_states_found": [{"higher_by_eV": {"HSE06": 0.04}, "net_spin_μB": 0, "structure": "One Bi lies 0.55 Å outwards from a site of Se, with 3 W at 2.87 and 2.90 (×2) Å."}]}, {"charge": 0, "method": "HSE06", "net_spin_μB": 1, "structure": "One Bi lies 0.50 Å outwards from a site of Se, with 3 W at 2.85 and 2.88 (×2) Å.", "largest_moments_μB": ["W 0.23", "Bi 0.22", "W 0.21"], "Bader_charges_e": ["Bi +0.20"], "one_electron_levels_in_the_gap_eV": {"HSE06": ["0.08: down, filled, 64% on W, 27% on Se, 9% on Bi", "0.68: down, empty, 50% on W, 28% on Se, 22% on Bi"], "r²SCAN+rVV10 with spin–orbit coupling": ["0.24: empty"]}, "nearest_atoms": ["Bi 0.00 0.00 2.17", "W 1.60 1.01 0.00", "W -1.60 1.01 0.00", "W 0.01 -1.88 0.03", "Se 3.26 0.03 1.66", "Se -3.26 0.03 1.66", "Se 0.00 0.02 -1.64", "Se 1.63 2.90 1.67", "Se -1.63 2.90 1.67", "Se -1.64 -2.85 1.68", "Se 1.65 -2.85 1.68"]}, {"charge": -1, "method": "HSE06", "net_spin_μB": 0, "structure": "One Bi lies 0.43 Å outwards from a site of Se, with 3 W at 2.83 Å.", "Bader_charges_e": ["Bi +0.06"], "one_electron_levels_in_the_gap_eV": {"HSE06": ["0.23 (×2): filled, 58% on W, 28% on Se, 15% on Bi"], "r²SCAN+rVV10 with spin–orbit coupling": ["0.23 (×2): filled"]}, "charge_correction_eV": 0.74, "nearest_atoms": ["Bi 0.00 0.00 2.12", "W 0.00 -1.92 0.04", "W -1.66 0.96 0.04", "W 1.67 0.96 0.04", "Se 0.00 0.00 -1.57", "Se 1.65 2.87 1.68", "Se -1.65 2.87 1.68", "Se 1.66 -2.86 1.68", "Se 3.31 0.00 1.68", "Se -3.31 0.00 1.68", "Se -1.66 -2.86 1.68"]}], "run_times": ["r²SCAN+rVV10 single point in our DFT code (48 atoms): 18 s on 4 vCPUs (AMD EPYC).", "r²SCAN+rVV10 rough relaxations of the search, up to eight in turn, in our DFT code, 15 runs (48 atoms): 39 to 4,183 s each on 4 vCPUs (AMD EPYC, Intel Xeon).", "relaxations with a learned potential, and not DFT (48 atoms): 8 s on one shared H100.", "relaxations with the learned potential PET-MAD, and not DFT (48 atoms): 74 s on 16 vCPUs (AMD EPYC).", "r²SCAN+rVV10 single point in our DFT code, 5 runs (108 atoms): 36 to 124 s each on 16 vCPUs (AMD EPYC, Intel Xeon).", "r²SCAN+rVV10 relaxation in our DFT code, 7 runs (108 atoms): 59 to 611 s each on 16 vCPUs (AMD EPYC, Intel Xeon).", "HSE06 single point in our DFT code (108 atoms): 14 s on one H200.", "HSE06 relaxation in our DFT code, 5 runs (108 atoms): 223 to 649 s each on 16 vCPUs (AMD EPYC).", "HSE06 relaxation in our DFT code (108 atoms): 20 s on one H200.", "HSE06 search for a lower electronic state in our DFT code, 3 runs (108 atoms): 38 to 46 s each on one H200.", "HSE06 search for a lower electronic state in our DFT code (108 atoms): 59 s on one H100.", "r²SCAN+rVV10 search for a lower electronic state in our DFT code, 4 runs (108 atoms): 350 to 2,647 s each on 16 vCPUs (AMD EPYC, Intel Xeon).", "screened hybrid single point in our DFT code (108 atoms): 24 s on one H100.", "screened hybrid single point with a search for a lower electronic state in our DFT code, 3 runs (108 atoms): 43 to 109 s each on one H200.", "rev-vdW-DF2 single point in our DFT code (108 atoms): 27 s on 16 vCPUs (AMD EPYC).", "rev-vdW-DF2 relaxation with a search for a lower electronic state in our DFT code, 3 runs (108 atoms): 93 to 279 s each on 16 vCPUs (AMD EPYC).", "r²SCAN+rVV10 spin–orbit single point in our DFT code (108 atoms): 14 s on one H100.", "r²SCAN+rVV10 spin–orbit single point with a search for a lower electronic state in our DFT code, 3 runs (108 atoms): 19 to 39 s each on one H200."]}